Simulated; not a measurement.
{"film": "amorphous InGaZnO₄ of low density (4.75 g/cm³)", "defect": "one added H", "method": "Plane-wave PAW DFT in VASP 6.6.1, with the potentials In_d, Ga_d_GW, Zn, O and H, at 450 eV, in a periodic amorphous cell of about 72 metal atoms, made self-consistent at the one k-point (¼, ¼, ¼). Each run begins with a rough one in PBEsol, which in a charged cell gives a BRMIX warning, as it starts from neutral atoms. Every run is a single point at a structure that r²SCAN relaxed in our DFT code, in a cell that a learned potential had quenched. A defect's structure is a minimum from a search about one site. It needn't be the lowest there, nor its charge the stable one. The cell has one defect for about 100 O, and a uniform background cancels any charge. Its O are matched to the perfect film's by the least movement, which also names any vacant site, and a distance from the defect is from the nearest of that site and its H. r²SCAN and LAK are meta-GGAs, and HSE06 is a screened hybrid. A quadrupole coupling, as NMR sees it, is C_Q = eQV_zz/h, where V_zz is the largest principal value in size of the electric field gradient at the nucleus, with the atoms at rest and no spin. η is that tensor's asymmetry, from 0 to 1, and near 1 the sign of C_Q means little. Q is 2.85783 for ²H, −25.58 for ¹⁷O, 772 for ¹¹⁵In, 107 for ⁷¹Ga and 122 for ⁶⁷Zn, in mb (Pyykkö, Mol. Phys. 116, 1328, 2018), the last good to 8%. The cores are frozen, so their polarisation is left out. The atoms described are any H, any hydroxyl's O, the nearest metal to any H on metal and, where electrons are trapped, the nearby metal or pair of metals whose spheres gain most s electrons in r²SCAN. Beside an H, those must also match the metals that hold the electrons in our DFT code. If that leaves no O or no metal, the most changed one is added, which is that within 4 Å whose 1s level the defect moves most, up or down. In, Ga and Zn count as bonded to O within 2.65, 2.35 and 2.5 Å, and to H within 2.45, 2.2 and 2.25, and H to O within 1.3.", "film's_making": "The film is modelled by 8 cubic, periodic and stoichiometric cells of 168 atoms, with no surface and no hydrogen of their own. A learned potential cooled each from a melt, at 10 K/ps from 1,900 to 700 K, in a swollen box that it then released, which left it less dense, with wider voids. r²SCAN relaxed the cells to zero pressure, though a cube keeps a shear stress of about 1 GPa, and aged them: it put a vacancy (neutral, and +2) or a proton at each O, or a hydride beside each metal atom, relaxed, undid that and relaxed again, and kept any form that was over 0.04 eV lower with no O–O or metal–metal bond. A wider search can still find lower ones. A sputtered or ALD film isn't made so, and its structure may differ.", "known_errors": "Against PySCF's r²SCAN with all electrons in 11 small molecules, the gradients at In, Ga and Zn were on average 10 to 12% too small with the usual potentials, and 2 to 4% with semicore ones, which free the next s and p shells. With either they were about 4% too small at O, and 3% too large at H. In four cells of amorphous InGaZnO₄, semicore potentials raised In's by 10%, Ga's by 9% and Zn's by 4%. No value here is corrected for that. In five defects' cells with the usual potentials, a cutoff of 600 eV or four k-points moved an element's in r²SCAN by under 1% on average. No larger cell was tried, and no second code has repeated a film.", "lab_check": "Against seven measured couplings of Zn, Ga and O in crystalline oxides and hydroxides, r²SCAN's median miss was 20%, which misses our bar of 15%, LAK's 20% and HSE06's 18%. r²SCAN's were 20 to 26% too small at three Ga, 43% at the one Zn, and up to 17% too large at three O. With semicore potentials, which we tried afterwards, its median miss was 18%. We found none at In or H, or in a film.", "series": "Quadrupole couplings: added H atoms in amorphous InGaZnO₄ of low density (4.75 g/cm³)", "cell": {"name": "cell 5, site 103", "atoms_with_no_defect": "In24 Ga24 Zn24 O96", "side_Å": 13.77, "film's_density_g/cm³": 4.75}, "charge": "+1", "hydrogen_is": "a hydroxyl", "atoms_within_4_Å_of_the_defect_or_described_below,_by_their_numbers_in_this_cell,_xyz_in_Å": "H 168: 0.00 0.00 0.00; O 143: 0.42 -0.82 -0.37; O 160: -1.26 1.26 0.45; Zn 67: 0.13 -0.74 -2.35; Ga 32: -0.80 -2.38 0.46; Zn 52: -1.17 0.50 2.25; In 13: 2.58 -0.49 0.35; O 152: -0.62 -1.46 2.16; O 112: 1.79 0.61 1.91; In 21: -2.67 0.40 -0.79; O 103: -2.51 -1.69 -0.01; O 80: -1.88 -0.82 -2.42; Zn 64: -1.14 3.17 0.54; O 87: -0.60 -3.27 -1.38; Zn 66: 1.80 -0.90 3.09; O 146: 0.07 0.51 -3.88; O 129: 2.83 -1.93 1.91; O 106: 3.72 1.13 -0.48; O 79: -0.26 1.53 3.61", "nuclei": [{"nucleus": "²H of atom 168", "is": "a hydroxyl's H", "neighbours_(and_how_many_O_each_metal_has)": "nearest O at 0.993 and 1.84 Å; its O has Zn at 2.01 Å (4 O), Ga at 2.15 Å (5 O), In at 2.30 Å (5 O)", "C_Q_MHz": {"r²SCAN": 0.215, "LAK": 0.213, "HSE06": 0.216}, "η": {"r²SCAN": 0.02, "LAK": 0.02, "HSE06": 0.02}}, {"nucleus": "¹⁷O of atom 143", "is": "a hydroxyl's O", "neighbours_(and_how_many_O_each_metal_has)": "Zn at 2.01 Å (4 O), Ga at 2.15 Å (5 O), In at 2.30 Å (5 O); H at 0.993 Å", "from_the_defect_Å": 0.99, "in_the_perfect_film": "Ga at 1.90 Å (5 O), Zn at 1.92 Å (4 O), In at 2.12 Å (5 O)", "moved_from_there_Å": 0.21, "in_the_perfect_film_in_r²SCAN": {"C_Q_MHz": 5.7, "η": 0.52}, "C_Q_MHz": {"r²SCAN": -4.1, "LAK": -4.39, "HSE06": -4.11}, "η": {"r²SCAN": 0.4, "LAK": 0.41, "HSE06": 0.39}}, {"nucleus": "⁷¹Ga of atom 32", "is": "the most changed metal within 4 Å", "neighbours": "O at 1.90, 1.91, 1.95, 2.06 and 2.15 Å; nearest metal In at 3.11 Å", "from_the_defect_Å": 2.55, "in_the_perfect_film": "O at 1.90, 1.92, 1.93, 1.97 and 2.17 Å; nearest metal In at 3.13 Å", "moved_from_there_Å": 0.1, "in_the_perfect_film_in_r²SCAN": {"C_Q_MHz": -15.5, "η": 0.22}, "C_Q_MHz": {"r²SCAN": 15.3, "LAK": 15.4, "HSE06": 15.8}, "η": {"r²SCAN": 0.28, "LAK": 0.28, "HSE06": 0.28}}], "other_atoms_within_4_Å": {"columns": "the atom (and its neighbours), its distance from the defect in Å, C_Q in MHz in the perfect film in r²SCAN, the same here in r²SCAN, LAK and HSE06, and η here in r²SCAN", "rows": ["O 160 (InZn2) 1.84 5.42 3.44 3.07 3.62 0.69", "Zn 67 (4 O) 2.47 30.3 26.5 27.0 26.8 0.21", "Zn 52 (4 O) 2.58 22.4 14.9 15.3 15.6 0.94", "In 13 (5 O) 2.65 -210 354 349 375 0.88", "O 152 (Ga2Zn) 2.68 4.27 4.62 4.38 4.77 0.95", "O 112 (In2Zn, was In2Zn2) 2.69 -2.54 4.75 4.38 4.96 0.62", "In 21 (5 O) 2.82 140 103 101 110 0.80", "O 103 (In3Ga) 3.02 -2.93 -3.10 -2.93 -3.26 0.67", "O 80 (In3Zn) 3.17 -1.05 -0.89 -0.81 -1.00 0.60", "Zn 64 (4 O) 3.42 26.8 27.5 28.1 28.0 0.29", "O 87 (In2GaZn) 3.60 1.90 -2.00 -1.96 -1.99 0.76", "Zn 66 (3 O) 3.68 48.9 51.0 51.6 52.1 0.46", "O 146 (In2Zn2) 3.91 -2.57 -2.41 -2.15 2.52 0.97", "O 129 (InGaZn) 3.92 3.91 3.97 3.65 4.09 0.88", "O 106 (InGaZn) 3.92 4.51 4.25 3.81 4.45 0.20", "O 79 (In2Zn2) 3.93 2.85 3.03 2.81 3.18 0.53"]}, "run_times": ["r²SCAN ground state, with core levels and field gradients, in VASP, 2 runs (168 to 169 atoms): 668 to 758 s each on 16 vCPUs (Intel Xeon).", "LAK ground state, with core levels and field gradients, in VASP (169 atoms): 540 s on 16 vCPUs (AMD EPYC).", "HSE06 ground state, with core levels and field gradients, in VASP (169 atoms): 3,023 s on 16 vCPUs (Intel Xeon)."]}